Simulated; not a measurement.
{"formula": "TlAc2US6", "space_group": "R3", "property": "magnetic ground state among collinear orders", "method": {"name": "r²SCAN+rVV10", "program": "dft", "known_error": "On compounds of Ce, Yb and the actinides in our tests, it told rightly whether a magnet has a net moment or is an antiferromagnet in 29 of 41, and gave moments to 30 of 43 that have no magnetic order."}, "notes": ["The moments are spins alone, and a site's is that within a sphere whose radius is about 0.4 of its atom's shortest bond.", "A label such as S1 counts that element's sites, in the structure's order.", "The values with spin–orbit coupling rest on a further run, with no atom moved and the spins started along c. All the others leave it out. A small change in an actinide's spin doesn't show that the coupling matters little.", "A partly filled 5f shell has several states in r²SCAN, and a calculation can end in one that is up to 0.1 eV per atom above the lowest, with another gap and another ranking of the magnetic orders.", "The moments on uranium are the spins alone, without the orbital moment, which opposes the spin and is usually as large or larger. The real moments on uranium, and their order, may be quite different, or they may vanish.", "r²SCAN puts the filled 5f levels of uranium too high and the empty ones too low, so the real gap may be much wider than r²SCAN's.", "With spin–orbit coupling a gap in r²SCAN+rVV10 is usually too narrow, so it needn't be nearer the real one than the gap without."], "caution": "Some of these results are doubtful; see the notes after them.", "values": {"magnetic_order": "antiferromagnetic", "kind_of_order_is_decided_in_this_method": true, "net_moment_μB_per_formula_unit": 0.0, "site_moments_μB": {"U": [1.21, -1.21], "S1": [0.04, -0.04], "S2": [0.04, -0.04]}, "with_spin_orbit": {"sizes_of_spin_moments_μB": {"U": 1.1}}, "without_it_on_the_same_k_points": {"sizes_of_spin_moments_μB": {"U": 1.21}}, "list_of_orders": [{"order": "the ground state's order (spins opposed in 2/3 of the U–U pairs at 7.44 Å and 1/3 at 7.61 Å)", "energy_meV_per_magnetic_atom": -1.3}, {"order": "spins opposed in none of the U–U pairs at 7.44 Å and all at 7.61 Å", "energy_meV_per_magnetic_atom": -1.2}, {"order": "spins opposed in 2/3 of the U–U pairs at 7.44 Å and 2/3 at 7.61 Å", "energy_meV_per_magnetic_atom": -0.3}, {"order": "parallel spins", "energy_meV_per_magnetic_atom": 0}]}, "structure": {"cell": {"a": 7.436, "c": 18.839}, "sites": [["Tl", "3a", 0, 0, 0], ["Ac", "3a", 0, 0, 0.2124], ["Ac", "3a", 0, 0, 0.7293], ["U", "3a", 0, 0, 0.52], ["S", "9b", 0.0493, 0.3456, 0.1149], ["S", "9b", 0.0673, 0.6774, 0.2754]], "relaxed_in": "r²SCAN+rVV10", "starting_structure": "a calculated one from the Alexandria database"}, "ground_state": {"method": "r²SCAN+rVV10", "program": "dft", "energy_above_hull_meV_per_atom": 120}, "notes_on_the_results": {"notes": ["By their coarse meshes of k-points, the list's energies can be several meV off.", "Spins are opposed in 2/3 of the U–U pairs at 7.44 Å and in 1/3 at 7.61 Å. The spins form alternating (101) layers, 6.1 Å apart. With its spins parallel, the net moment is 1.00 μB per formula unit, which counts the spin outside the spheres too. The spins lie 7.4 Å or more apart and hardly couple, so they would be paramagnetic at all but the lowest temperatures.", "This is the lowest state found from five collinear starts. The list's distances and energies, per U, are from rougher runs with fewer k-points, on the structure relaxed from parallel spins. With the full k-points, and relaxed only where that promised a gain, this state lies 1.3 meV per U below parallel spins. Relaxing this order promised next to no gain, so its structure is the one to which the parallel start relaxed. The list leaves out the state without moments, which lies at +654."]}}